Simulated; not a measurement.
{"formula": "CaScS2F", "space_group": "P4/nmm", "property": "phonon spectrum", "method": {"name": "harmonic phonons by finite displacements in r²SCAN", "program": "The DFT code for the forces and phonopy 4.13 for the interpolation, with our own scripts for the force constants and sums", "known_error": "In our tests of r²SCAN on insulators without moments, the highest optical frequency at Γ, without any longitudinal shift, was typically 1.3% from the measured one (91 crystals) and the entropy at 298 K 1.2% (62), with nine in ten within about 6 and 4%, but one soft polar mode was 30% too low."}, "notes": ["The force constants are from frozen waves at 8 distinct wavevectors, on a superlattice that is at least 10 Å across.", "The LO–TO splitting is from Born charges and ε∞ found by perturbation theory with r²SCAN.", "The optical frequencies at Γ are without the shift of the longitudinal modes.", "The sums over the modes are given whether or not the crystal survives to each temperature, and leave out anharmonicity and thermal expansion.", "An instability between the calculated wavevectors could be missed, as could a weak one to a uniform strain.", "The Debye temperature is that of a Debye spectrum with the same mean frequency, and can lie far from the usual one, which rests on the sound waves.", "The dispersion's lines are in the reciprocal axes of the conventional cell, and run from Γ up to the wave that doubles the primitive cell. A point with * is interpolated, which is least sure for the lowest branches, and can make a real mode imaginary. At ζ = 0 the longitudinal modes have their shift for that direction."], "caution": "The crystal's structure or ground state is in some doubt; see the notes after the results.", "structure": {"origin_choice": 2, "cell": {"a": 3.747, "c": 13.193}, "sites": [["Ca", "2c", 0.25, 0.25, 0.1031], ["Sc", "2c", 0.25, 0.25, 0.6191], ["S", "2c", 0.25, 0.25, 0.4098], ["S", "2c", 0.25, 0.25, 0.7957], ["F", "2a", 0.75, 0.25, 0]], "relaxed_in": "r²SCAN", "starting_structure": "a calculated one from the Alexandria database"}, "values": {"has_imaginary_modes": false, "highest_frequency_cm-1": 472, "optical_frequencies_at_gamma_cm-1": [49, 49, 87, 87, 117, 117, 128, 157, 163, 163, 194, 194, 210, 210, 220, 242, 242, 252, 260, 270, 270, 281, 323, 370, 370, 463, 464], "highest_longitudinal_frequency_at_gamma_cm-1": 472, "frequencies_at_zone_boundary_cm-1": {"Z": [33, 33, 35, 35, 80, 81, 87, 87, 115, 115, 165, 165, 188, 192, 192, 211, 211, 222, 242, 242, 252, 252, 270, 270, 290, 370, 370, 456, 465, 472], "X": [125, 125, 127, 127, 135, 135, 147, 147, 154, 154, 186, 186, 219, 219, 225, 225, 258, 258, 273, 273, 286, 286, 306, 306, 320, 320, 346, 346, 411, 411], "M": [126, 126, 160, 160, 164, 164, 164, 164, 178, 178, 191, 191, 194, 194, 206, 206, 212, 212, 229, 229, 272, 272, 278, 278, 289, 289, 378, 378, 411, 411], "A": [126, 126, 160, 160, 164, 164, 164, 164, 180, 180, 189, 189, 194, 194, 206, 206, 213, 213, 229, 229, 272, 272, 278, 278, 289, 289, 377, 377, 411, 411], "R": [127, 127, 129, 129, 135, 135, 140, 140, 154, 154, 190, 190, 219, 219, 225, 225, 258, 258, 271, 271, 289, 289, 306, 306, 320, 320, 346, 346, 411, 411]}, "dispersion_cm-1": {"(ζ, 0, 0)": {"ζ = 0": [0, 0, 0, 49, 52, 87, 87, 117, 117, 128, 157, 163, 175, 194, 194, 210, 220, 242, 242, 251, 252, 260, 270, 281, 323, 370, 370, 377, 463, 464], "ζ = 1/4*": [71, 82, 93, 111, 113, 121, 127, 144, 163, 172, 176, 180, 191, 195, 203, 212, 221, 238, 241, 246, 261, 284, 289, 300, 315, 355, 362, 367, 428, 441], "ζ = 1/2": [125, 125, 127, 127, 135, 135, 147, 147, 154, 154, 186, 186, 219, 219, 225, 225, 258, 258, 273, 273, 286, 286, 306, 306, 320, 320, 346, 346, 411, 411]}, "(ζ, ζ, 0)": {"ζ = 0": [0, 0, 0, 49, 52, 87, 87, 117, 117, 128, 157, 163, 175, 194, 194, 210, 220, 242, 242, 251, 252, 260, 270, 281, 323, 370, 370, 377, 463, 464], "ζ = 1/4": [95, 114, 118, 126, 132, 138, 167, 169, 176, 180, 180, 195, 197, 202, 218, 218, 221, 232, 244, 254, 263, 277, 283, 291, 301, 306, 363, 387, 409, 427], "ζ = 1/2": [126, 126, 160, 160, 164, 164, 164, 164, 178, 178, 191, 191, 194, 194, 206, 206, 212, 212, 229, 229, 272, 272, 278, 278, 289, 289, 378, 378, 411, 411]}, "(0, 0, ζ)": {"ζ = 0": [0, 0, 0, 49, 49, 87, 87, 117, 117, 144, 157, 163, 163, 194, 194, 210, 210, 220, 242, 242, 252, 268, 270, 270, 281, 370, 370, 458, 463, 472], "ζ = 1/4*": [18, 18, 41, 45, 45, 87, 87, 116, 116, 117, 164, 164, 177, 193, 193, 211, 211, 221, 242, 242, 252, 259, 270, 270, 287, 370, 370, 457, 464, 472], "ζ = 1/2": [33, 33, 35, 35, 80, 81, 87, 87, 115, 115, 165, 165, 188, 192, 192, 211, 211, 222, 242, 242, 252, 252, 270, 270, 290, 370, 370, 456, 465, 472]}}, "density_of_states": {"bin_width_cm-1": 25, "percent_of_modes": [0, 0, 1, 3, 6, 11, 11, 11, 10, 9, 9, 10, 4, 2, 4, 2, 5, 2, 0]}, "mean_frequency_cm-1": 228, "mean_frequency_by_element_cm-1": {"Ca": 205, "Sc": 200, "S": 222, "F": 291}, "debye_temperature_of_the_mean_frequency_K": 438, "widest_gap_cm-1": 0, "zero_point_energy_meV_per_atom": 42.4, "vibrational_free_energy_meV_per_atom": {"50 K": 42, "100 K": 40, "200 K": 28, "298 K": 5, "600 K": -105, "1000 K": -309}, "vibrational_entropy_J_per_K_mol_atoms": {"50 K": 1.3, "100 K": 6.5, "200 K": 17.6, "298 K": 26.1, "600 K": 42.5, "1000 K": 55.0}, "isochoric_heat_capacity_J_per_K_mol_atoms": {"50 K": 3.7, "100 K": 11.8, "200 K": 19.7, "298 K": 22.3, "600 K": 24.2, "1000 K": 24.7}, "isochoric_specific_heat_at_298_K_J_per_g_K": 0.664, "mean_on_site_force_constant_N_per_m": {"Ca": 112, "Sc": 132, "S": 107, "F": 102}, "rms_displacement_along_one_axis_at_298_K_Å": {"Ca": 0.09, "Sc": 0.092, "S": 0.092, "F": 0.094}, "rms_displacement_along_one_axis_at_0_K_Å": {"Ca": 0.049, "Sc": 0.048, "S": 0.053, "F": 0.059}, "rms_displacement_by_axis_at_298_K_Å": {"Ca": {"c": 0.1, "perpendicular to c": 0.085}, "Sc": {"c": 0.091, "perpendicular to c": 0.093}, "S": {"c": 0.094, "perpendicular to c": 0.091}, "F": {"c": 0.104, "perpendicular to c": 0.089}}}, "ground_state": {"method": "r²SCAN", "program": "dft", "energy_above_hull_meV_per_atom": 70, "magnetic_order": "none"}, "notes_on_the_results": {"notes": ["The zone's boundary is listed only where a wave doubles the cell. The softest mode there has 61% of its kinetic energy on Sc and 39% on S, and moves the atoms mostly perpendicular to c.", "The spectrum has no gap wider than 6 cm⁻¹.", "The remaining notes are on the crystal's structure and ground state.", "In r²SCAN, a gap as narrow as this crystal's is often half the real one, or less."]}, "run_times": {"this_property": ["r²SCAN single point (10 atoms, 288 k-points): 14 s on 4 vCPUs (Intel Xeon).", "r²SCAN single point, 41 runs: from 12 s (10 atoms, 288 k-points) to 1.7 min (40 atoms, 72 k-points) on 16 vCPUs (Intel Xeon), summing to 28 min.", "r²SCAN DFPT permittivity and Born charges with their ground state (10 atoms, 196 k-points, further k-points of its own for the field's response): 32 s on 16 vCPUs (Intel Xeon).", "phonopy, phonon spectrum and thermal properties from given force constants (10 atoms): 2 s on 4 vCPUs (AMD EPYC).", "phonopy, phonon density of states from given force constants (10 atoms): 2 s on 4 vCPUs (AMD EPYC).", "phonopy, phonon dispersion from given force constants (10 atoms): 1 s on 4 vCPUs (AMD EPYC).", "Together these used 7.7 vCPU-hours."]}}